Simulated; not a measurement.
{"formula": "FeTiO3", "space_group": "Pnma", "property": "lattice thermal conductivity", "of": {"temperature_K": 300}, "method": {"name": "harmonic phonons by finite displacements in r²SCAN+U", "program": "Our DFT code for the forces and phonopy 4.13 for the interpolation, with our own scripts for the force constants and sums", "known_error": "In our tests of r²SCAN, 11 of 136 crystals with a measured structure had an imaginary mode, and in 7 crystals whose lowest mode was at 20i to 73i cm⁻¹, VASP's lay within 9 cm⁻¹ of it."}, "notes": ["The remaining notes are on the crystal's structure and ground state.", "In our tests on oxides, the gap in r²SCAN with a U missed measured ones by 0.5 eV on average, and was about as often too wide as too narrow.", "r²SCAN+U can choose the wrong magnetic order, or give one to a crystal that really has none."], "caution": "Some of these results are doubtful; see the notes after them.", "values": {"conductivity_W_per_m_K": null}, "structure": {"cell": {"a": 5.224, "b": 7.477, "c": 5.193}, "sites": [["Fe", "4c", 0.0374, 0.25, 0.5108], ["Ti", "4a", 0, 0, 0], ["O", "4c", 0.4395, 0.25, 0.6056], ["O", "8d", 0.1794, 0.5573, 0.6743]], "relaxed_in": "r²SCAN+U (U = 2.5 eV on Fe and 1.4 eV on Ti)", "starting_structure": "a calculated one from the Open Quantum Materials Database"}, "ground_state": {"method": "r²SCAN+U", "program": "our DFT code", "energy_above_hull_meV_per_atom": 63, "magnetic_order": "antiferromagnetic"}, "notes_on_the_results": {"notes": ["No conductivity was calculated, since the Boltzmann equation needs every phonon to be real.", "There are imaginary modes at 5 of the 8 wavevectors that were calculated. The lowest calculated mode is 127i cm⁻¹ at Γ. It has 67% of its kinetic energy on O and 30% on Fe. O moves furthest. So the crystal would distort at 0 K, unless zero-point motion prevents it. Heat can make such a structure stable, which harmonic phonons can't show.", "The remaining notes are on the crystal's structure and ground state.", "The crystal lies 63 meV per atom above another structure of this formula, one from the Materials Project in space group P-1."]}, "run_times": {"this_property": ["Our DFT code, r²SCAN+U single point, 81 runs (spin-polarised): from 34 s (20 atoms, 192 k-points) to 7.0 min (40 atoms, 96 k-points) on 16 vCPUs, summing to 3.9 h.", "Our DFT code, PBEsol+U single point, 5 runs (20 atoms, spin-polarised): from 13 s (24 k-points, light settings) to 66 s (200 k-points) on 4 vCPUs (AMD EPYC), summing to 2.5 min.", "Our DFT code, PBEsol+U search for the lowest filling of the orbitals, 2 runs (20 atoms, 18 k-points, spin-polarised, light settings): 16 to 60 s each on 4 vCPUs (AMD EPYC).", "Our DFT code, PBEsol+U relaxation (20 atoms, 54 k-points, spin-polarised, 5 steps): 22 s on 16 vCPUs (AMD EPYC).", "Our DFT code, PBEsol+U single point with band energies, 5 runs (20 atoms, 200 k-points, spin-polarised): from 17 s (bands at 7 k-points) to 36 s (bands at 82 k-points) on 16 vCPUs (AMD EPYC), summing to 1.9 min.", "Our DFT code, PBEsol+U DFPT permittivity and Born charges with their ground state (20 atoms, 120 k-points, 480-point k-mesh for the field's response in a reduced basis, spin-polarised): 6.7 min on 16 vCPUs (AMD EPYC).", "phonopy, phonon spectrum and thermal properties from given force constants (20 atoms): 5 s on 4 vCPUs (AMD EPYC).", "phonopy, phonon density of states from given force constants (20 atoms): 4 s on 4 vCPUs (Intel Xeon).", "Together these used 66 vCPU-hours."]}}